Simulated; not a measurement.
{"formula": "Sr2Pt6GeAs", "space_group": "C2/m", "property": "plasma frequency and Fermi velocity", "method": {"name": "r²SCAN", "program": "The DFT code and BoltzTraP2 26.3.1", "known_error": "In our tests on 28 metals, its plasma frequencies missed the measured ones by 13% in the median and were mostly too high, most of all in the magnets Fe and FeSn, at 1.7 and 2.6 times the measured."}, "notes": ["BoltzTraP2 interpolated the bands from 2114 irreducible k-points. The sums over the Fermi surface are at 300 K, without spin–orbit coupling. The plasma frequency is Drude's, unscreened. All electrons are taken to have one mean free path λ, which isn't calculated. Correlations that make electrons heavier are left out."], "structure": {"cell": {"a": 12.235, "b": 5.598, "c": 8.181, "beta": 131.55}, "sites": [["Sr", "4i", 0.2538, 0, 0.8013], ["Pt", "4i", 0.2487, 0, 0.3678], ["Pt", "8j", 0.0247, 0.2473, 0.2772], ["Ge", "2a", 0, 0, 0], ["As", "2d", 0, 0.5, 0.5]], "relaxed_in": "r²SCAN", "starting_structure": "a calculated one from the Alexandria database"}, "values": {"plasma_frequency_eV": 3.46, "rms_fermi_velocity_1e5_m_per_s": 5.48, "resistivity_times_mean_free_path_1e-16_ohm_m2": 24.0, "lowest_plasma_frequency_eV": 2.82, "highest_plasma_frequency_eV": 3.78, "resistivity_times_mean_free_path_along_best_axis_1e-16_ohm_m2": 20.6, "resistivity_times_mean_free_path_along_worst_axis_1e-16_ohm_m2": 35.1}, "ground_state": {"method": "r²SCAN", "program": "dft", "energy_above_hull_meV_per_atom": 86, "magnetic_order": "none"}, "notes_on_the_results": {"notes": ["The plasma frequency is 3.78 eV at 13° from a, 3.69 along b and 2.82 at 13° from the normal to the ab plane, with a root mean square of 3.46. On their own k-mesh, these sums have 0.32 states per eV and atom at the Fermi level.", "The resistivity times λ is 20.6 × 10⁻¹⁶ Ω m² at 8° from a, 20.7 along b and 35.1 at 8° from the normal to the ab plane, with a harmonic mean of 24.0."]}, "run_times": {"this_property": ["r²SCAN single point with band energies, 8 runs (10 atoms, 245 k-points): from 11 s (bands at 106 k-points) to 72 s (bands at 1,057 k-points) on 16 vCPUs, summing to 4.0 min.", "BoltzTraP2, band interpolation and Boltzmann transport, 4 runs (10 atoms, 4 bands): from 3 s (106 irreducible k-points) to 19 s (2,114 irreducible k-points) on 4 vCPUs (AMD EPYC), summing to 31 s.", "Together these used 66 vCPU-minutes."]}}